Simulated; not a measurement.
{"formula": "NaSr2CrF8", "space_group": "P2_1/c", "property": "refractive index and optical absorption", "method": {"name": "r²SCAN+U by independent particles, moved to HSE06's gap, without excitons, local fields, phonons or spin–orbit coupling", "program": "dft", "known_error": "We have no test on magnets, and in our tests on 54 other crystals with direct gaps over 1.2 eV, it missed the refractive index measured below the gap by 3% on average."}, "notes": ["In a magnet one shift for all transitions is crude, and those within an ion's own shell, which colour many such crystals, are missing.", "The onsets share the error of HSE06's gap. In our tests on 44 magnetic insulators of 3d metals, HSE06 missed the measured gap, mostly an edge of absorption, by 0.7 eV on average, and was usually too wide.", "Coordinates of k are in the reciprocal axes of the conventional cell.", "The remaining notes are on the crystal's structure and ground state.", "In our tests on five chlorides and bromides, the gap in r²SCAN with a U was up to 1.5 eV too narrow. We have tested no fluoride, whose gap may be several eV too narrow.", "r²SCAN+U can choose the wrong magnetic order, or give one to a crystal that really has none."], "caution": "Some of these results are doubtful; see the notes after them.", "values": {"refractive_index_at_long_wavelengths": 1.47, "electronic_permittivity": 2.17, "refractive_index_at_589_nm": 1.48, "birefringence_at_long_wavelengths": 0.008, "birefringence_at_589_nm": 0.008, "abbe_number": 87, "onset_of_direct_absorption_at_1_per_μm_eV": 6.06, "onset_above_band_gap_eV": 0.11, "onset_of_direct_absorption_at_10_per_μm_eV": 8.48, "direct_absorption_at_589_nm_per_μm": 0, "efficiency_of_an_ideal_solar_cell_0.5_μm_thick_by_direct_absorption_percent": 0.0}, "structure": {"cell": {"a": 7.721, "b": 6.271, "c": 14.796, "beta": 112.21}, "sites": [["Na", "4e", 0.1392, 0.168, 0.4403], ["Sr", "4e", 0.0983, 0.2197, 0.1977], ["Sr", "4e", 0.4158, 0.6517, 0.356], ["Cr", "4e", 0.3059, 0.7195, 0.0975], ["F", "4e", 0.0807, 0.6951, 0.9844], ["F", "4e", 0.1449, 0.0582, 0.8449], ["F", "4e", 0.1735, 0.6224, 0.1778], ["F", "4e", 0.1861, 0.5578, 0.8271], ["F", "4e", 0.2529, 0.0134, 0.1098], ["F", "4e", 0.3547, 0.0709, 0.5828], ["F", "4e", 0.4534, 0.6874, 0.5282], ["F", "4e", 0.4719, 0.2375, 0.784]], "relaxed_in": "r²SCAN+U (U = 1 eV on Cr)", "starting_structure": "a measured one from the Crystallography Open Database"}, "ground_state": {"method": "r²SCAN+U", "program": "dft", "energy_above_hull_meV_per_atom": 0, "magnetic_order": "ferromagnetic", "kind_of_order_is_decided_in_this_method": false}, "notes_on_the_results": {"notes": ["Every transition is moved up by 1.77 eV, which makes the least direct gap 5.96 eV, as in HSE06. That is also its band gap, to within 0.02 eV.", "The transition across r²SCAN+U's least direct gap, at the zone-boundary point k = (0.5, 0, 0), is forbidden or nearly so: its Kane energy 2|p|²/m is under 0.01 eV. The first transition at that point whose mean Kane energy is 1 eV or more lies 2.84 eV higher.", "Some polarisation reaches 1 per μm at 6.05 eV, but from 6.23 to 7.93 eV none does, and only at 8.19 eV do they all. The first polarisation lies at 3° from c and the last along b, 90° apart. In between, the strongest absorption falls back to 0.00 per μm, at 6.58 eV.", "Up to 13 eV, the mean ε₂, smoothed by 0.1 eV, has peaks of 1.1 at 9.3 eV, 2.3 at 10.1 eV and 1.2 at 11.7 eV.", "A weaker band lies below the main absorption, and the onset at 1 per μm may be either's.", "The remaining notes are on the crystal's structure and ground state.", "The magnetic order is undecided, since the lowest states are too close to rank with confidence.", "The gap depends on the order: in r²SCAN+U and on the same k-points, another state, with opposed spins and no net moment, has a gap that is 0.07 eV wider."]}, "run_times": {"this_property": ["HSE06 single point with band energies (48 atoms, 8 k-points, bands at 4 k-points, spin-polarised): 60 s on 32 vCPUs (AMD EPYC).", "r²SCAN+U single point with independent-particle optics (48 atoms, 60 k-points, 30-point k-mesh for the optics, 406 bands, k·p interpolation between the k-points, spin-polarised): 2.8 min on 16 vCPUs (AMD EPYC).", "r²SCAN+U single point with independent-particle optics (48 atoms, 60 k-points, 1 k-point for the optics, 142 empty bands, spin-polarised): 2.8 min on 16 vCPUs (AMD EPYC).", "Together these used 2.0 vCPU-hours."]}}